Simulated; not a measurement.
{"formula": "Mg2Au2Ga3", "space_group": "C2/m", "property": "electric field gradients and quadrupole couplings", "method": {"name": "r²SCAN", "program": "dft", "known_error": "These runs use's own PAW data, which differ from the ground state's."}, "notes": ["The gradients are for atoms at rest. Vzz is the tensor's principal value of largest size. A coupling is the size of eQVzz/h, for the isotope's tabulated quadrupole moment Q (Stone, IAEA, INDC(NDS)-0833, 2021). A site's number counts its element's sites in the structure's order.", "Spin–orbit coupling is left out, which can move the gradients at and beside Au. In our tests it moved some heavy elements' by next to nothing, and Bi's in Bi₂Se₃ by over half."], "caution": "Some of these results are doubtful; see the notes after them.", "structure": {"cell": {"a": 9.62, "b": 4.175, "c": 6.896, "beta": 112.9}, "sites": [["Mg", "4i", 0.3422, 0, 0.1955], ["Au", "4i", 0.356, 0, 0.7816], ["Ga", "2a", 0, 0, 0], ["Ga", "4i", 0.1115, 0, 0.4457]], "relaxed_in": "r²SCAN", "starting_structure": "a calculated one from the Alexandria database"}, "values": {"sites": {"Mg": {"Vzz_1e21_V_per_m2": -0.92, "asymmetry": 0.86, "isotope": "25Mg", "quadrupole_coupling_size_MHz": 4.42, "highest_NQR_line_MHz": 1.2}, "Au": {"Vzz_1e21_V_per_m2": -6.73, "asymmetry": 0.47, "Vzz_axis": "along b", "isotope": "197Au", "quadrupole_coupling_size_MHz": 89.1, "highest_NQR_line_MHz": 46.1}, "Ga1": {"Vzz_1e21_V_per_m2": -7.47, "asymmetry": 0.98, "isotope": "69Ga", "quadrupole_coupling_size_MHz": 30.9, "highest_NQR_line_MHz": 17.8}, "Ga2": {"Vzz_1e21_V_per_m2": -1.49, "asymmetry": 0.27, "isotope": "69Ga", "quadrupole_coupling_size_MHz": 6.16, "highest_NQR_line_MHz": 3.12}}}, "ground_state": {"method": "r²SCAN", "program": "dft", "energy_above_hull_meV_per_atom": 67, "magnetic_order": "none"}, "notes_on_the_results": {"notes": ["At Au, a coarser mesh of k-points changes the gradient by 5%.", "By Löwdin's projections in the DFT code, Au's d orbitals hold 9.62 electrons, and dxy + dx²−y² − (dxz + dyz)/2 − dz² is +0.04, with z along the axis of Vzz. These counts move charge from anions to cations, so they compare only between sites with like neighbours, and to about 0.03 electron. A positive imbalance makes Vzz more positive, but uneven p orbitals, which aren't counted, often outweigh it.", "The gradient at Au is less sure than the known error says. Those of linear gold(I) were 11 to 38% too small, and those of square-planar gold(III) up to 1.9 mm/s off, most of all where the measured one is near zero.", "At Mg, Ga1 and Ga2, a coarser mesh of k-points may change the gradient by up to a quarter, or by 0.04 × 10²¹ V/m² where it is small.", "Where the asymmetry is near 1, Vzz's sign and axis say little."]}, "run_times": {"this_property": ["r²SCAN single point with electric field gradients (7 atoms, 3,200 k-points): 38 s on 16 vCPUs (Intel Xeon).", "r²SCAN single point with electric field gradients on a coarser k-mesh as a check (7 atoms, 1,470 k-points): 40 s on 4 vCPUs (Intel Xeon).", "r²SCAN single point (7 atoms, 720 k-points): 8 s on 16 vCPUs (AMD EPYC).", "Together these used 15 vCPU-minutes."]}}